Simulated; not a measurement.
{"formula": "Cs2NaAlF6", "space_group": "R-3m", "property": "lattice thermal conductivity", "of": {"temperature_K": 300}, "method": {"name": "the phonons' Boltzmann equation with three-phonon, four-phonon and isotope scattering, and wave-like tunnelling between branches, on forces from r²SCAN", "program": "The DFT code, phono3py 4.13 and FourPhonon 1.3, with our own scripts for the force constants", "known_error": "In our test of r²SCAN near 300 K on 44 crystals that are bonded in three dimensions, it lay typically 13% above single crystals' measured values and 50% above polycrystals', and one in ten was off by a factor of 2."}, "notes": ["The conductivity is a mean over directions, for the perfect lattice as it is at 0 K, whether or not that survives to this temperature.", "The force constants were fitted to the forces in 70 randomly displaced supercells, with Born charges found by perturbation theory with r²SCAN.", "The strongest bonds set the cubic forces' share, which says little of a loosely held atom.", "The carriers' medians are weighted by the heat that each mode carries, and that of the free path needn't be the product of the other two. These medians follow whichever modes still carry the heat, so more scattering can raise them.", "Branches are counted from the lowest at each wavevector.", "The phonons' mesh has 441 wavevectors, and a listed mode's share of the heat is that of all its equivalent wavevectors together. The modes nearest Γ also stand for the longer waves that the mesh misses, so their shares, and those of the lowest frequencies, depend on the mesh.", "Tunnelling between branches is in the conductivity, and is left out of the shares of the heat and of the medians.", "An element's sites are numbered in the order in which the structure lists them.", "Wavevectors q are in the reciprocal axes of the conventional cell.", "The remaining notes are on the crystal's structure and ground state.", "The gap of a halide in r²SCAN is typically 25 to 35% too narrow, by our tests."], "caution": "The crystal's structure or ground state is in some doubt; see the notes after the results.", "values": {"conductivity_W_per_m_K": 1.4, "conductivity_by_axis_W_per_m_K": {"a": 1.4, "b": 1.4, "c": 1.2}, "isotopically_pure_conductivity_W_per_m_K": 1.4, "conductivity_in_100_nm_grains_W_per_m_K": 1.1, "conductivity_by_axis_within_one_100_nm_grain_W_per_m_K": {"a": 1.1, "b": 1.1, "c": 0.97}, "frequency_below_which_heat_is_carried_in_100_nm_grains_cm-1": {"50%": 38, "90%": 118}, "percent_of_heat_by_the_lowest_three_branches_in_100_nm_grains": 71, "lattice_thermal_diffusivity_mm2_per_s": 0.63, "isochoric_heat_capacity_MJ_per_m3_K": 2.18, "heat_carriers": {"median_free_path_nm": 24, "median_speed_km_per_s": 2.0, "median_lifetime_ps": 11, "percent_of_heat_capacity_that_carries_half_the_heat": 0.5}, "frequency_below_which_heat_is_carried_cm-1": {"50%": 36, "90%": 91}, "percent_of_heat_by_frequency_cm-1": {"0 to 25": 22, "25 to 50": 53, "50 to 75": 12, "75 to 100": 4, "100 to 125": 2, "125 to 150": 1, "150 to 175": 0, "175 to 200": 0, "200 to 225": 0, "over 225": 5}, "percent_of_heat_by_branch": {"1": 22, "2": 29, "3": 26, "4": 3, "5": 3, "6": 1, "7 to 60": 15}, "modes_that_carry_the_most_heat": [{"branch": 3, "at": "q = (1/7, 0, 0)", "equivalent_wavevectors": 6, "frequency_cm-1": 35, "speed_km_per_s": 3.7, "lifetime_ps": 17, "percent_of_heat": 7.3}, {"branch": 3, "at": "q = (1/7, 0, 1/3)", "equivalent_wavevectors": 6, "frequency_cm-1": 36, "speed_km_per_s": 3.5, "lifetime_ps": 14, "percent_of_heat": 4.7}, {"branch": 3, "at": "q = (0, 1/7, 1/3)", "equivalent_wavevectors": 6, "frequency_cm-1": 38, "speed_km_per_s": 3.7, "lifetime_ps": 10, "percent_of_heat": 3.8}, {"branch": 3, "at": "q = (0, 0, 1/3)", "equivalent_wavevectors": 2, "frequency_cm-1": 15, "speed_km_per_s": 4.1, "lifetime_ps": 55, "percent_of_heat": 3.2}, {"branch": 2, "at": "q = (1/7, 0, 1/3)", "equivalent_wavevectors": 6, "frequency_cm-1": 22, "speed_km_per_s": 2.2, "lifetime_ps": 22, "percent_of_heat": 2.9}, {"branch": 2, "at": "q = (1/7, 0, 0)", "equivalent_wavevectors": 6, "frequency_cm-1": 19, "speed_km_per_s": 2.1, "lifetime_ps": 19, "percent_of_heat": 2.7}, {"branch": 2, "at": "q = (0, 1/7, 1/3)", "equivalent_wavevectors": 6, "frequency_cm-1": 21, "speed_km_per_s": 2.1, "lifetime_ps": 22, "percent_of_heat": 2.6}, {"branch": 1, "at": "q = (1/7, 0, 0)", "equivalent_wavevectors": 6, "frequency_cm-1": 19, "speed_km_per_s": 2.0, "lifetime_ps": 19, "percent_of_heat": 2.6}], "heat_capacity_weighted_anharmonic_linewidth_percent_of_frequency": 4.0, "cubic_forces_at_classical_thermal_displacements_percent_of_harmonic": 20, "four_phonon_percent_of_heat_carrying_phonons_scattering": 12, "tunnelling_percent_of_conductivity": 13}, "structure": {"cell": {"a": 6.168, "c": 29.746}, "sites": [["Cs", "6c", 0, 0, 0.128], ["Cs", "6c", 0, 0, 0.2808], ["Na", "6c", 0, 0, 0.402], ["Al", "3a", 0, 0, 0], ["Al", "3b", 0, 0, 0.5], ["F", "18h", 0.1368, 0.8632, 0.4635], ["F", "18h", 0.1411, 0.8589, 0.035]], "relaxed_in": "r²SCAN", "starting_structure": "a measured one from the Crystallography Open Database"}, "ground_state": {"method": "r²SCAN", "program": "dft", "energy_above_hull_meV_per_atom": 0, "magnetic_order": "none"}, "notes_on_the_results": {"notes": ["The conductivity would be 15% higher without four-phonon scattering, and unchanged in the relaxation-time approximation.", "Our own correction for the longest sound waves, which phono3py's mesh samples poorly, gives 12% of the conductivity.", "The grains' walls are taken to scatter every phonon. The conductivity in grains includes 0.18 W/(m K) of tunnelling, which was calculated again with the walls' scattering added to the modes' widths. The values by axis within one grain include tunnelling.", "Tunnelling isn't calculated again for the mean values without four-phonon scattering and with one isotope of each element, but is held at 0.18 W/(m K).", "By the fitted force constants, the lowest optical mode at Γ is 58 cm⁻¹, moving the atoms mostly perpendicular to c, with 78% of its kinetic energy on Cs (41% on Cs1 and 37% on Cs2) and 17% on F; and the lowest mode of the waves that double the cell, at q = (0, 0, 3/2), is 33 cm⁻¹, moving the atoms mostly perpendicular to c, with 71% of its kinetic energy on Cs (56% on Cs1 and 15% on Cs2) and 22% on F (19% on F1). Under 40 cm⁻¹ the fit can be off by tens of cm⁻¹, and can hide a weak instability. A mode can be low because its atoms are heavy, so these shares needn't show which atom is held most loosely.", "A separate calculation of its harmonic spectrum, by frozen waves, found no imaginary mode at its own wavevectors.", "The remaining notes are on the crystal's structure and ground state.", "Learned potentials relaxed some other structures of this formula and put them higher, and DFT didn't calculate them, so one may still be lower."]}, "run_times": {"this_property": ["Drawing of randomly displaced supercells: 2 s on 4 vCPUs (AMD EPYC).", "r²SCAN single point, 64 runs: from 7 s (100 atoms, 2 k-points) to 21 s (100 atoms, 6 k-points) on 16 vCPUs (AMD EPYC), summing to 14 min.", "r²SCAN single point, 10 runs: from 14 s (60 atoms, 2 k-points) to 26 s (80 atoms, 2 k-points) on 4 vCPUs (AMD EPYC), summing to 3.2 min.", "r²SCAN DFPT permittivity and Born charges with their ground state (20 atoms, 32 k-points, further k-points of its own for the field's response): 13 s on 16 vCPUs (AMD EPYC).", "phono3py and FourPhonon, phonon Boltzmann transport with three-phonon scattering and randomly sampled four-phonon processes, after a fit of force constants to given forces (20 atoms, 441 three-phonon q-points): 4.4 min on 16 vCPUs (AMD EPYC).", "Together these used 5.1 vCPU-hours."]}}